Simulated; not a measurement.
{"series": "Core levels of the products of the adsorption of HfCl4 on amorphous Al₂O₃", "what_changes": "how the surface is ended", "about": "These values are gathered from the members' own records, and the series may have further members that aren't given here. A pair of members is compared in the methods that have both. The methods disagree on it if two put it in opposite orders, each by more than any stated margin, and it's otherwise too close to tell if one is within that margin. Signs are counted likewise. A percentage is null where the mean size is within the margin. Agreement between methods doesn't show that they're right.", "quantities": [{"quantity": "Hf 4f7/2 binding energy from the clean face's vacuum level, in eV", "methods_and_checks": ["Plane-wave PAW DFT in VASP 6.6.1, as the difference of total energies with and without a core hole, corrected on a surface for the hole's periodic images. Each functional takes the same structure, which r²SCAN+rVV10 in our DFT code relaxed, mostly from a learned potential's proposal. Each element's binding energies are tied to one measured line, so the functionals' agreement on their size shows little, and it's their changes between members that test them. The runs have a frozen core, and on our test molecules r²SCAN's 2p shifts of Al, Si, P and S were on average 6 to 7% larger than all-electron PySCF's, by up to 0.6 eV, and some metals' were off by as large a share or more. A small shift whose initial- and final-state parts nearly cancel can be off by a larger one. A member with unlike atoms of an element gives the sort that its note names. Unless the quantity names an element, that atom can be of another element from one member to the next, as the one that binds comes first. Outside metals each face has its own zero, its vacuum level, so a change of binding energy between faces includes that of their potentials, and spectra wouldn't show it as it stands. Members can differ in their site and coverage, and their own records have the known errors."], "members": [{"member": "bare amorphous Al₂O₃", "note": "4f7/2 of Hf in Cl3Hf, bonded to 3 Cl, and to 2 O of the surface; its sort is unchecked against measurements", "r²SCAN": 23.52, "HSE06": 23.53, "PBEsol": 23.09}, {"member": "amorphous Al₂O₃ with 7.2 F per nm²", "note": "4f7/2 of Hf in Cl3Hf, bonded to 3 Cl, and to 2 F and O of the surface; its sort is unchecked against measurements", "r²SCAN": 23.99, "HSE06": 24.03, "PBEsol": 23.52}], "agreement": {"margin": 0.1, "all methods": {"on_each_member's_sign": {"agree": 2, "disagree": 0}, "on_each_pair's_order": {"agree": 1, "disagree": 0}}, "HSE06 against r²SCAN": {"on_each_member's_sign": {"agree": 2, "disagree": 0}, "on_each_pair's_order": {"agree": 1, "disagree": 0}, "mean_difference": 0.025, "mean_absolute_difference_as_percent_of_the_mean_size": 0.1, "mean_absolute_difference_in_changes_between_members_as_percent_of_their_mean_size": 6.4}, "PBEsol against r²SCAN": {"on_each_member's_sign": {"agree": 2, "disagree": 0}, "on_each_pair's_order": {"agree": 1, "disagree": 0}, "mean_difference": -0.45, "mean_absolute_difference_as_percent_of_the_mean_size": 1.9, "mean_absolute_difference_in_changes_between_members_as_percent_of_their_mean_size": 8.5}}}, {"quantity": "shift from free HfCl4's Hf bonded to 4 Cl, in eV", "methods_and_checks": ["Plane-wave PAW DFT in VASP 6.6.1, as the difference of total energies with and without a core hole, corrected on a surface for the hole's periodic images. Each functional takes the same structure, which r²SCAN+rVV10 in our DFT code relaxed, mostly from a learned potential's proposal. Each element's binding energies are tied to one measured line, so the functionals' agreement on their size shows little, and it's their changes between members that test them. The runs have a frozen core, and on our test molecules r²SCAN's 2p shifts of Al, Si, P and S were on average 6 to 7% larger than all-electron PySCF's, by up to 0.6 eV, and some metals' were off by as large a share or more. A small shift whose initial- and final-state parts nearly cancel can be off by a larger one. A member with unlike atoms of an element gives the sort that its note names. Unless the quantity names an element, that atom can be of another element from one member to the next, as the one that binds comes first. Outside metals each face has its own zero, its vacuum level, so a change of binding energy between faces includes that of their potentials, and spectra wouldn't show it as it stands. Members can differ in their site and coverage, and their own records have the known errors."], "members": [{"member": "bare amorphous Al₂O₃", "note": "4f7/2 of Hf in Cl3Hf, bonded to 3 Cl, and to 2 O of the surface; counted from free HfCl4's Hf bonded to 4 Cl; its sort is unchecked against measurements", "r²SCAN": -0.75, "HSE06": -0.74, "PBEsol": -0.8}, {"member": "amorphous Al₂O₃ with 7.2 F per nm²", "note": "4f7/2 of Hf in Cl3Hf, bonded to 3 Cl, and to 2 F and O of the surface; counted from free HfCl4's Hf bonded to 4 Cl; its sort is unchecked against measurements", "r²SCAN": -0.28, "HSE06": -0.24, "PBEsol": -0.37}], "agreement": {"margin": 0.1, "all methods": {"on_each_member's_sign": {"agree": 2, "disagree": 0}, "on_each_pair's_order": {"agree": 1, "disagree": 0}}, "HSE06 against r²SCAN": {"on_each_member's_sign": {"agree": 2, "disagree": 0}, "on_each_pair's_order": {"agree": 1, "disagree": 0}, "mean_difference": 0.025, "mean_absolute_difference_as_percent_of_the_mean_size": 4.9, "mean_absolute_difference_in_changes_between_members_as_percent_of_their_mean_size": 6.4}, "PBEsol against r²SCAN": {"on_each_member's_sign": {"agree": 2, "disagree": 0}, "on_each_pair's_order": {"agree": 1, "disagree": 0}, "mean_difference": -0.07, "mean_absolute_difference_as_percent_of_the_mean_size": 13.6, "mean_absolute_difference_in_changes_between_members_as_percent_of_their_mean_size": 8.5}}}, {"quantity": "Cl 2p3/2 binding energy from the clean face's vacuum level, in eV", "methods_and_checks": ["Plane-wave PAW DFT in VASP 6.6.1, as the difference of total energies with and without a core hole, corrected on a surface for the hole's periodic images. Each functional takes the same structure, which r²SCAN+rVV10 in our DFT code relaxed, mostly from a learned potential's proposal. Each element's binding energies are tied to one measured line, so the functionals' agreement on their size shows little, and it's their changes between members that test them. The runs have a frozen core, and on our test molecules r²SCAN's 2p shifts of Al, Si, P and S were on average 6 to 7% larger than all-electron PySCF's, by up to 0.6 eV, and some metals' were off by as large a share or more. A small shift whose initial- and final-state parts nearly cancel can be off by a larger one. A member with unlike atoms of an element gives the sort that its note names. Unless the quantity names an element, that atom can be of another element from one member to the next, as the one that binds comes first. Outside metals each face has its own zero, its vacuum level, so a change of binding energy between faces includes that of their potentials, and spectra wouldn't show it as it stands. Members can differ in their site and coverage, and their own records have the known errors."], "members": [{"member": "bare amorphous Al₂O₃", "note": "2p3/2 of Cl, bonded to Al of the surface; its sort is unchecked against measurements", "r²SCAN": 204.25, "HSE06": 204.24, "PBEsol": 204.27}, {"member": "amorphous Al₂O₃ with 7.2 F per nm²", "note": "2p3/2 of Cl, bonded to 2 Al of the surface; its sort is unchecked against measurements", "r²SCAN": 205.79, "HSE06": 205.8, "PBEsol": 205.74}], "agreement": {"margin": 0.1, "all methods": {"on_each_member's_sign": {"agree": 2, "disagree": 0}, "on_each_pair's_order": {"agree": 1, "disagree": 0}}, "HSE06 against r²SCAN": {"on_each_member's_sign": {"agree": 2, "disagree": 0}, "on_each_pair's_order": {"agree": 1, "disagree": 0}, "mean_difference": 0.0, "mean_absolute_difference_as_percent_of_the_mean_size": 0.0, "mean_absolute_difference_in_changes_between_members_as_percent_of_their_mean_size": 1.3}, "PBEsol against r²SCAN": {"on_each_member's_sign": {"agree": 2, "disagree": 0}, "on_each_pair's_order": {"agree": 1, "disagree": 0}, "mean_difference": -0.015, "mean_absolute_difference_as_percent_of_the_mean_size": 0.0, "mean_absolute_difference_in_changes_between_members_as_percent_of_their_mean_size": 4.5}}}, {"quantity": "shift from free HfCl4's Cl bonded to Hf, in eV", "methods_and_checks": ["Plane-wave PAW DFT in VASP 6.6.1, as the difference of total energies with and without a core hole, corrected on a surface for the hole's periodic images. Each functional takes the same structure, which r²SCAN+rVV10 in our DFT code relaxed, mostly from a learned potential's proposal. Each element's binding energies are tied to one measured line, so the functionals' agreement on their size shows little, and it's their changes between members that test them. The runs have a frozen core, and on our test molecules r²SCAN's 2p shifts of Al, Si, P and S were on average 6 to 7% larger than all-electron PySCF's, by up to 0.6 eV, and some metals' were off by as large a share or more. A small shift whose initial- and final-state parts nearly cancel can be off by a larger one. A member with unlike atoms of an element gives the sort that its note names. Unless the quantity names an element, that atom can be of another element from one member to the next, as the one that binds comes first. Outside metals each face has its own zero, its vacuum level, so a change of binding energy between faces includes that of their potentials, and spectra wouldn't show it as it stands. Members can differ in their site and coverage, and their own records have the known errors."], "members": [{"member": "bare amorphous Al₂O₃", "note": "2p3/2 of Cl, bonded to Al of the surface; counted from free HfCl4's Cl bonded to Hf; its sort is unchecked against measurements", "r²SCAN": -1.88, "HSE06": -1.91, "PBEsol": -1.87}, {"member": "amorphous Al₂O₃ with 7.2 F per nm²", "note": "2p3/2 of Cl, bonded to 2 Al of the surface; counted from free HfCl4's Cl bonded to Hf; its sort is unchecked against measurements", "r²SCAN": -0.34, "HSE06": -0.35, "PBEsol": -0.4}], "agreement": {"margin": 0.1, "all methods": {"on_each_member's_sign": {"agree": 2, "disagree": 0}, "on_each_pair's_order": {"agree": 1, "disagree": 0}}, "HSE06 against r²SCAN": {"on_each_member's_sign": {"agree": 2, "disagree": 0}, "on_each_pair's_order": {"agree": 1, "disagree": 0}, "mean_difference": -0.02, "mean_absolute_difference_as_percent_of_the_mean_size": 1.8, "mean_absolute_difference_in_changes_between_members_as_percent_of_their_mean_size": 1.3}, "PBEsol against r²SCAN": {"on_each_member's_sign": {"agree": 2, "disagree": 0}, "on_each_pair's_order": {"agree": 1, "disagree": 0}, "mean_difference": -0.025, "mean_absolute_difference_as_percent_of_the_mean_size": 3.2, "mean_absolute_difference_in_changes_between_members_as_percent_of_their_mean_size": 4.5}}}, {"quantity": "shift from the substrate's own line, of a surface atom that the species has changed, in eV", "methods_and_checks": ["Plane-wave PAW DFT in VASP 6.6.1, as the difference of total energies with and without a core hole, corrected on a surface for the hole's periodic images. Each functional takes the same structure, which r²SCAN+rVV10 in our DFT code relaxed, mostly from a learned potential's proposal. Each element's binding energies are tied to one measured line, so the functionals' agreement on their size shows little, and it's their changes between members that test them. The runs have a frozen core, and on our test molecules r²SCAN's 2p shifts of Al, Si, P and S were on average 6 to 7% larger than all-electron PySCF's, by up to 0.6 eV, and some metals' were off by as large a share or more. A small shift whose initial- and final-state parts nearly cancel can be off by a larger one. A member with unlike atoms of an element gives the sort that its note names. Unless the quantity names an element, that atom can be of another element from one member to the next, as the one that binds comes first. Outside metals each face has its own zero, its vacuum level, so a change of binding energy between faces includes that of their potentials, and spectra wouldn't show it as it stands. Members can differ in their site and coverage, and their own records have the known errors."], "members": [{"member": "bare amorphous Al₂O₃", "note": "1s of surface O bonded to 2 Al, and to Hf of the species; its sort is unchecked against measurements", "r²SCAN": 0.43, "HSE06": 0.49, "PBEsol": 0.45}, {"member": "amorphous Al₂O₃ with 7.2 F per nm²", "note": "2p3/2 of surface Al bonded to 3 O and F, and to Cl of the species; its sort is unchecked against measurements", "r²SCAN": -0.13, "HSE06": -0.16, "PBEsol": -0.16}], "agreement": {"margin": 0.1, "all methods": {"on_each_member's_sign": {"agree": 2, "disagree": 0}, "on_each_pair's_order": {"agree": 1, "disagree": 0}}, "HSE06 against r²SCAN": {"on_each_member's_sign": {"agree": 2, "disagree": 0}, "on_each_pair's_order": {"agree": 1, "disagree": 0}, "mean_difference": 0.015, "mean_absolute_difference_as_percent_of_the_mean_size": 16.1, "mean_absolute_difference_in_changes_between_members_as_percent_of_their_mean_size": 16.1}, "PBEsol against r²SCAN": {"on_each_member's_sign": {"agree": 2, "disagree": 0}, "on_each_pair's_order": {"agree": 1, "disagree": 0}, "mean_difference": -0.005, "mean_absolute_difference_as_percent_of_the_mean_size": 8.9, "mean_absolute_difference_in_changes_between_members_as_percent_of_their_mean_size": 8.9}}}]}